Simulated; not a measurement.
{"formula": "C6H16ClN", "space_group": "P31c", "property": "Bader charges", "method": {"name": "r²SCAN+rVV10, with Bader's analysis of the density", "program": "our DFT code", "known_error": "In our tests on over 100 crystals, our DFT code's and VASP's mean charges of an element differed by 0.01 e in the median, and by about 0.3 e at most, in perchlorates, where our DFT code's match a calculation with all the electrons."}, "notes": ["Sites are numbered by element in the order of the structure's list, and are given only where an element's atoms differ by 0.05 e or more.", "A Bader charge is not an oxidation state: in a salt it's usually smaller, and in an alloy it also counts how the atoms share the space.", "Our own script averages the atoms' charges, and gives any maximum of the density on a bond between two like atoms of a non-metal or metalloid to those atoms.", "The remaining notes are on the crystal's structure and ground state.", "In a crystal of molecules, the gap in r²SCAN+rVV10 was typically 35 to 45% narrower than by G₀W₀ in our tests."], "values": {"mean_charges_e": {"C": 0.11, "H": 0.07, "N": -1.07, "Cl": -0.78}, "charges_of_unlike_sites_e": {"C1": -0.04, "C2": 0.25, "H1": 0.48, "H2": 0.04, "H3": 0.08, "H4": 0.02, "H5": 0.03, "H6": 0.07}, "mean_basin_volumes_Å3": {"C": 9.3, "H": 6.1, "N": 8.6, "Cl": 33.5}}, "structure": {"cell": {"a": 8.152, "c": 6.898}, "sites": [["C", "6c", 0.1387, 0.3154, 0], ["C", "6c", 0.178, 0.7017, 0.1111], ["H", "2b", "1/3", "2/3", 0.8928], ["H", "6c", 0.0011, 0.3034, 0.0272], ["H", "6c", 0.0441, 0.5705, 0.0896], ["H", "6c", 0.0526, 0.8689, 0.0456], ["H", "6c", 0.1655, 0.8335, 0.8443], ["H", "6c", 0.1988, 0.7294, 0.2667], ["N", "2b", "1/3", "2/3", 0.0455], ["Cl", "2b", "1/3", "2/3", 0.5988]], "relaxed_in": "r²SCAN+rVV10", "starting_structure": "a measured one from the Crystallography Open Database"}, "ground_state": {"method": "r²SCAN+rVV10", "program": "our DFT code", "energy_above_hull_meV_per_atom": 76, "magnetic_order": "none"}, "run_times": {"this_property": ["Our DFT code, r²SCAN+rVV10 single point with Bader charges (48 atoms, 150 k-points): 24 s on 16 vCPUs (Intel Xeon)."]}}